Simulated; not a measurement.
{"formula": "Y2IrSi", "space_group": "P2_1/m", "property": "Mössbauer parameters", "of": {"nucleus": "193Ir"}, "method": {"name": "r²SCAN", "program": "dft", "known_error": "These runs use's own PAW data, which differ from the ground state's."}, "notes": ["Spin–orbit coupling is left out, which can move the gradients at and beside Ir. In our tests it moved some heavy elements' by next to nothing, and Bi's in Bi₂Se₃ by over half."], "values": {"sites": {"Ir": {"isomer_shift_mm_per_s": 1.67, "quadrupole_splitting_mm_per_s": 5.17, "Vzz_1e21_V_per_m2": 31.0, "asymmetry": 0.71, "Vzz_axis": "at 89° to its shortest bond (to Si)"}}}, "structure": {"cell": {"a": 5.597, "b": 4.151, "c": 8.029, "beta": 108.32}, "sites": [["Y", "2e", 0.1956, 0.25, 0.4142], ["Y", "2e", 0.7274, 0.25, 0.9382], ["Ir", "2e", 0.1629, 0.25, 0.7778], ["Si", "2e", 0.6426, 0.25, 0.2873]], "relaxed_in": "r²SCAN", "starting_structure": "a calculated one from the Alexandria database"}, "ground_state": {"method": "r²SCAN", "program": "dft", "energy_above_hull_meV_per_atom": 59, "magnetic_order": "none"}, "notes_on_the_results": {"notes": ["The parameters are for atoms at rest. Velocities are for the γ ray of 73 keV. The splitting has the sign of eQVzz, for the ground level's tabulated quadrupole moment Q of +751 mb (Stone, IAEA, INDC(NDS)-0833, 2021).", "By Löwdin's projections in the DFT code, Ir's d orbitals hold 8.15 electrons, and dxy + dx²−y² − (dxz + dyz)/2 − dz² is −0.14, with z along the axis of Vzz. These counts move charge from anions to cations, so they compare only between sites with like neighbours, and to about 0.03 electron. A positive imbalance makes Vzz more positive, but uneven p orbitals, which aren't counted, often outweigh it.", "The isomer shift is against Ir metal, from the density at the nucleus by a straight line that is fitted to the measured shifts of 7 sites. So few sites make the known error itself unsure, and five of them are complex ions, which we calculated in salts of our own choice.", "The remaining notes are on the crystal's structure and ground state.", "Another structure of this formula, one from Alexandria in space group Amm2, lies 15 meV per atom below the crystal."]}, "run_times": {"this_property": ["r²SCAN single point with electric field gradients (8 atoms, 2,288 k-points): 42 s on 16 vCPUs (Intel Xeon).", "r²SCAN single point with electric field gradients on a coarser k-mesh as a check (8 atoms, 1,056 k-points): 61 s on 4 vCPUs (Intel Xeon).", "r²SCAN single point (8 atoms, 480 k-points): 14 s on 16 vCPUs (Intel Xeon).", "Together these used 19 vCPU-minutes."]}}